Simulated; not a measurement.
{"formula": "SnBS3", "space_group": "P2_1/c", "property": "infrared spectrum", "method": {"name": "r²SCAN+rVV10, from the harmonic vibrations at Γ and the Born charges, with the response to a field in r²SCAN", "program": "dft", "known_error": "In our tests of r²SCAN on 200 measured infrared and Raman lines of 41 crystals, half of the frequencies were within 1.6% and nine in ten within 7%, soft ones worst, but no intensity was compared with a measurement."}, "notes": ["By symmetry, the optical modes are 15Ag + 15Bg, seen in Raman spectra alone; and 14Au + 13Bu, seen in infrared spectra alone.", "Only a few kinds of bond are examined in naming a mode's motion, so it may also stretch others.", "The lines are at their harmonic, transverse frequencies. Stability away from Γ wasn't calculated. Intensities are areas, averaged over directions and for a mole of the formula as it's written. A relative one has the largest as 100, and is null where symmetry forbids the line. Brackets give the direction of the field that is absorbed. Only the main shares of the kinetic energy are given.", "The values leave out spin–orbit coupling.", "The remaining notes are on the crystal's structure and ground state.", "The gap in r²SCAN+rVV10 is typically 20 to 30% too narrow, by our tests."], "structure": {"cell": {"a": 7.852, "b": 6.329, "c": 10.783, "beta": 128.55}, "sites": [["Sn", "4e", 0.1361, 0.2428, 0.2015], ["B", "4e", 0.41, 0.6543, 0.4139], ["S", "4e", 0.1252, 0.6773, 0.219], ["S", "4e", 0.4109, 0.0982, 0.5186], ["S", "4e", 0.4252, 0.5637, 0.5926]], "relaxed_in": "r²SCAN+rVV10", "starting_structure": "a calculated one from the Alexandria database"}, "values": {"infrared_active_lines": 27, "strongest_line_cm-1": 697, "its_intensity_km_per_mol": 499, "total_intensity_km_per_mol": 1851, "highest_polar_longitudinal_frequency_cm-1": 724, "lines": [{"frequency_cm-1": 41, "symmetry": "Bg", "relative_intensity": null, "raman_active": true, "kinetic_energy": "Sn 75%, S 25%"}, {"frequency_cm-1": 47, "symmetry": "Bu (⊥ b)", "relative_intensity": 0, "raman_active": false, "kinetic_energy": "S 51%, Sn 43%"}, {"frequency_cm-1": 47, "symmetry": "Au (∥ b)", "relative_intensity": 2, "raman_active": false, "kinetic_energy": "Sn 56%, S 41%"}, {"frequency_cm-1": 49, "symmetry": "Ag", "relative_intensity": null, "raman_active": true, "kinetic_energy": "Sn 91%"}, {"frequency_cm-1": 67, "symmetry": "Ag", "relative_intensity": null, "raman_active": true, "kinetic_energy": "Sn 86%"}, {"frequency_cm-1": 72, "symmetry": "Au (∥ b)", "relative_intensity": 13, "raman_active": false, "kinetic_energy": "Sn 78%, S 21%"}, {"frequency_cm-1": 77, "symmetry": "Bg", "relative_intensity": null, "raman_active": true, "kinetic_energy": "Sn 95%"}, {"frequency_cm-1": 82, "symmetry": "Bu (⊥ b)", "relative_intensity": 19, "raman_active": false, "kinetic_energy": "S 48%, Sn 46%"}, {"frequency_cm-1": 83, "symmetry": "Ag", "relative_intensity": null, "raman_active": true, "kinetic_energy": "Sn 89%"}, {"frequency_cm-1": 86, "symmetry": "Au (∥ b)", "relative_intensity": 6, "raman_active": false, "kinetic_energy": "S 66%, Sn 30%"}, {"frequency_cm-1": 90, "symmetry": "Bu (⊥ b)", "relative_intensity": 17, "raman_active": false, "kinetic_energy": "Sn 49%, S 45%"}, {"frequency_cm-1": 94, "symmetry": "Bg", "relative_intensity": null, "raman_active": true, "kinetic_energy": "Sn 95%"}, {"frequency_cm-1": 103, "symmetry": "Au (∥ b)", "relative_intensity": 15, "raman_active": false, "kinetic_energy": "Sn 55%, S 39%"}, {"frequency_cm-1": 115, "symmetry": "Au (∥ b)", "relative_intensity": 0, "raman_active": false, "kinetic_energy": "S 77%"}, {"frequency_cm-1": 120, "symmetry": "Bu (⊥ b)", "relative_intensity": 14, "raman_active": false, "kinetic_energy": "S 62%, Sn 33%"}, {"frequency_cm-1": 144, "symmetry": "Bg", "relative_intensity": null, "raman_active": true, "kinetic_energy": "S 83%"}, {"frequency_cm-1": 145, "symmetry": "Ag", "relative_intensity": null, "raman_active": true, "kinetic_energy": "S 82%, Sn 16%"}, {"frequency_cm-1": 152, "symmetry": "Bu (⊥ b)", "relative_intensity": 7, "raman_active": false, "kinetic_energy": "S 84%"}, {"frequency_cm-1": 160, "symmetry": "Au (∥ b)", "relative_intensity": 17, "raman_active": false, "kinetic_energy": "S 88%"}, {"frequency_cm-1": 167, "symmetry": "Ag", "relative_intensity": null, "raman_active": true, "kinetic_energy": "S 94%"}, {"frequency_cm-1": 171, "symmetry": "Bg", "relative_intensity": null, "raman_active": true, "kinetic_energy": "S 92%"}, {"frequency_cm-1": 178, "symmetry": "Ag", "relative_intensity": null, "raman_active": true, "kinetic_energy": "S 86%"}, {"frequency_cm-1": 189, "symmetry": "Bg", "relative_intensity": null, "raman_active": true, "kinetic_energy": "S 85%"}, {"frequency_cm-1": 205, "symmetry": "Au (∥ b)", "relative_intensity": 10, "raman_active": false, "kinetic_energy": "S 92%"}, {"frequency_cm-1": 209, "symmetry": "Bu (⊥ b)", "relative_intensity": 13, "raman_active": false, "kinetic_energy": "S 93%"}, {"frequency_cm-1": 216, "symmetry": "Ag", "relative_intensity": null, "raman_active": true, "kinetic_energy": "S 87%"}, {"frequency_cm-1": 225, "symmetry": "Bg", "relative_intensity": null, "raman_active": true, "kinetic_energy": "S 90%"}, {"frequency_cm-1": 238, "symmetry": "Au (∥ b)", "relative_intensity": 7, "raman_active": false, "kinetic_energy": "S 96%"}, {"frequency_cm-1": 249, "symmetry": "Bu (⊥ b)", "relative_intensity": 0, "raman_active": false, "kinetic_energy": "S 97%"}, {"frequency_cm-1": 260, "symmetry": "Ag", "relative_intensity": null, "raman_active": true, "kinetic_energy": "S 97%"}, {"frequency_cm-1": 261, "symmetry": "Au (∥ b)", "relative_intensity": 3, "raman_active": false, "kinetic_energy": "S 95%"}, {"frequency_cm-1": 270, "symmetry": "Bu (⊥ b)", "relative_intensity": 10, "raman_active": false, "kinetic_energy": "S 93%"}, {"frequency_cm-1": 287, "symmetry": "Bg", "relative_intensity": null, "raman_active": true, "kinetic_energy": "S 94%"}, {"frequency_cm-1": 304, "symmetry": "Au (∥ b)", "relative_intensity": 5, "raman_active": false, "kinetic_energy": "S 97%"}, {"frequency_cm-1": 304, "symmetry": "Bg", "relative_intensity": null, "raman_active": true, "kinetic_energy": "S 94%"}, {"frequency_cm-1": 306, "symmetry": "Bu (⊥ b)", "relative_intensity": 4, "raman_active": false, "kinetic_energy": "S 96%"}, {"frequency_cm-1": 312, "symmetry": "Ag", "relative_intensity": null, "raman_active": true, "kinetic_energy": "S 94%"}, {"frequency_cm-1": 331, "symmetry": "Ag", "relative_intensity": null, "raman_active": true, "kinetic_energy": "S 93%"}, {"frequency_cm-1": 333, "symmetry": "Bg", "relative_intensity": null, "raman_active": true, "kinetic_energy": "S 94%"}, {"frequency_cm-1": 386, "symmetry": "Au (∥ b)", "relative_intensity": 0, "raman_active": false, "kinetic_energy": "S 100%"}, {"frequency_cm-1": 391, "symmetry": "Bu (⊥ b)", "relative_intensity": 0, "raman_active": false, "kinetic_energy": "S 99%"}, {"frequency_cm-1": 413, "symmetry": "Bg", "relative_intensity": null, "raman_active": true, "kinetic_energy": "S 99%"}, {"frequency_cm-1": 414, "symmetry": "Ag", "relative_intensity": null, "raman_active": true, "kinetic_energy": "S 99%"}, {"frequency_cm-1": 482, "symmetry": "Bg", "relative_intensity": null, "raman_active": true, "kinetic_energy": "S 98%"}, {"frequency_cm-1": 484, "symmetry": "Ag", "relative_intensity": null, "raman_active": true, "kinetic_energy": "S 98%"}, {"frequency_cm-1": 597, "symmetry": "Ag", "relative_intensity": null, "raman_active": true, "kinetic_energy": "B 88%", "motion": "stretches B–S"}, {"frequency_cm-1": 598, "symmetry": "Bg", "relative_intensity": null, "raman_active": true, "kinetic_energy": "B 88%", "motion": "stretches B–S"}, {"frequency_cm-1": 621, "symmetry": "Bu (⊥ b)", "relative_intensity": 11, "raman_active": false, "kinetic_energy": "B 84%, S 16%", "motion": "stretches B–S"}, {"frequency_cm-1": 621, "symmetry": "Au (∥ b)", "relative_intensity": 53, "raman_active": false, "kinetic_energy": "B 85%, S 15%", "motion": "stretches B–S"}, {"frequency_cm-1": 671, "symmetry": "Ag", "relative_intensity": null, "raman_active": true, "kinetic_energy": "B 86%", "motion": "stretches B–S"}, {"frequency_cm-1": 671, "symmetry": "Bg", "relative_intensity": null, "raman_active": true, "kinetic_energy": "B 86%", "motion": "stretches B–S"}, {"frequency_cm-1": 683, "symmetry": "Bu (⊥ b)", "relative_intensity": 27, "raman_active": false, "kinetic_energy": "B 83%, S 17%", "motion": "stretches B–S"}, {"frequency_cm-1": 684, "symmetry": "Au (∥ b)", "relative_intensity": 8, "raman_active": false, "kinetic_energy": "B 82%, S 18%", "motion": "stretches B–S"}, {"frequency_cm-1": 697, "symmetry": "Bu (⊥ b)", "relative_intensity": 100, "raman_active": false, "kinetic_energy": "B 86%", "motion": "stretches B–S"}, {"frequency_cm-1": 705, "symmetry": "Au (∥ b)", "relative_intensity": 6, "raman_active": false, "kinetic_energy": "B 87%", "motion": "stretches B–S"}, {"frequency_cm-1": 735, "symmetry": "Ag", "relative_intensity": null, "raman_active": true, "kinetic_energy": "B 88%", "motion": "stretches B–S"}, {"frequency_cm-1": 739, "symmetry": "Bg", "relative_intensity": null, "raman_active": true, "kinetic_energy": "B 89%", "motion": "stretches B–S"}]}, "ground_state": {"method": "r²SCAN+rVV10", "program": "dft", "energy_above_hull_meV_per_atom": 114, "magnetic_order": "none"}, "notes_on_the_results": {"notes": ["The Born charges, as means over directions and each element's atoms, are 3.20 for Sn, 1.42 for B and −1.54 for S. A line's dipole needn't follow from the mean Born charges, since their principal values run from 2.36 to 4.05 for Sn, from 0.45 to 2.27 for B and from −3.19 to 0.02 for S."]}, "run_times": {"this_property": ["r²SCAN+rVV10 finite-difference Γ-point phonons with their ground state (20 atoms, 48 k-points): 4.1 min on 16 vCPUs (Intel Xeon).", "r²SCAN DFPT permittivity and Born charges with their ground state (20 atoms, 48 k-points, further k-points of its own for the field's response): 49 s on 16 vCPUs (Intel Xeon).", "Together these used 79 vCPU-minutes."]}}